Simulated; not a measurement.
{"formula": "Ba6N3HBr2", "space_group": "P-3m1", "property": "relaxed structure and formation energy", "method": {"name": "r²SCAN+rVV10", "program": "dft"}, "notes": ["A learned potential took the relaxation's first steps, and DFT finished it. No distortion of lower symmetry was looked for, except any that an order of spins or orbitals brings, so the crystal may be unstable against one.", "The hull is built from a list of measured and predicted phases of these elements, in the same method. Most of those were relaxed by a learned potential and then loosely by DFT, which in a few left the potential's cell as it was.", "A label such as Ba1 counts that element's sites, in the structure's order.", "The formation energy is relative to bcc Ba, N₂ molecules, H₂ molecules and solid Br₂.", "Our list of phases has no other structure of this formula, so none was compared.", "The gap in r²SCAN+rVV10 is typically 20 to 30% too narrow, by our tests."], "structure": {"cell": {"a": 4.07, "c": 22.581}, "sites": [["Ba", "2c", 0, 0, 0.2859], ["Ba", "2d", "1/3", "2/3", 0.0652], ["Ba", "2d", "1/3", "2/3", 0.5835], ["N", "1a", 0, 0, 0], ["N", "2d", "1/3", "2/3", 0.3507], ["H", "1b", 0, 0, 0.5], ["Br", "2d", "1/3", "2/3", 0.8245]], "relaxed_in": "r²SCAN+rVV10", "before_relaxation": {"source": "a calculated one, made by putting other elements into a structure from the Materials Project or the Crystallography Open Database and relaxing it with the learned potential PET-OMat", "space_group": "P-3m1", "cell": {"a": 4.149, "c": 22.921}, "sites": [["Ba", "2c", 0, 0, 0.2855], ["Ba", "2d", "1/3", "2/3", 0.065], ["Ba", "2d", "1/3", "2/3", 0.5843], ["N", "1a", 0, 0, 0], ["N", "2d", "1/3", "2/3", 0.3503], ["H", "1b", 0, 0, 0.5], ["Br", "2d", "1/3", "2/3", 0.8247]]}}, "values": {"formation_energy_eV_per_atom": -1.233, "energy_above_hull_meV_per_atom": 9, "cohesive_energy_eV_per_atom": 3.99, "band_gap_eV": 1.25, "gap_is_direct": false, "least_direct_gap_eV": 1.27, "density_g_per_cm3": 5.26, "volume_Å3_per_atom": 27.0, "magnetic_order": "none", "dimensions_of_bonding": 3, "is_polar": false, "nearest_neighbours_Å": {"Ba–N": 2.77, "Ba–H": 3.01, "Ba–Br": 3.42}, "neighbours": {"Ba1 and Ba2": "3 N at 2.77 Å and 3 Br at 3.42 Å [BaN₃Br₃ octahedron, angles 73 to 95°]", "Ba3": "3 N at 2.78 Å and 3 H at 3.01 Å [BaN₃H₃ octahedron, uneven bonds, angles 85 to 94°]", "N1 and N2": "6 Ba at 2.77 to 2.78 Å", "H": "6 Ba at 3.01 Å", "Br": "6 Ba at 3.42 Å"}, "shortest_distances_of_other_pairs_Å": {"Ba–Ba": 3.77}, "lowest_mixture_of_other_formulas": [{"formula": "Ba2NBr", "space_group": "R-3m", "share_of_atoms": 0.667, "formation_energy_eV_per_atom": -1.494, "structure_is_from": "the Materials Project"}, {"formula": "Ba2NH", "space_group": "P-3m1", "share_of_atoms": 0.333, "formation_energy_eV_per_atom": -0.735, "structure_is_from": "OQMD"}], "energy_above_that_mixture_meV_per_atom": 9}, "notes_on_the_results": {"notes": ["Through their 3 N and 3 Br, Ba1 and Ba2 each share edges with 12 Ba, and corners with 6 Ba (Ba–N/Br–Ba 180°). Through its 3 N and 3 H, Ba3 shares edges with 12 Ba, and corners with 6 Ba (Ba–N/H–Ba 180°).", "The Ba₂NH in the mixture lies 19 meV per atom below a measured form, which is in space group R-3m (COD 4030485).", "No moments survive from a start with parallel spins.", "The band gap is indirect, from L to M. At their nearest, the two edges' k-points lie 0.14 Å⁻¹ apart. The least direct gap lies at a point near k = (0.47, 0, 0.21). Here k is in the reciprocal axes of the conventional cell."], "on_the_method": {"known_error": "On compounds with a large volume per atom in our tests, it missed measured formation enthalpies by 0.06 eV per atom and volumes by 1.7% on average. Its competing phases and elements may have used any of our builds. Put on one zero, their energies agreed within 0.13 meV per atom in nine of ten, but about one magnetic run in fifty ended in another state."}}, "run_times": {"relaxation_and_ground_state": ["r²SCAN+rVV10 single point (12 atoms, 36 k-points, spin-polarised): 18 s on 4 vCPUs (Intel Xeon).", "r²SCAN+rVV10 relaxation (12 atoms, 36 k-points, 6 steps): 16 s on 4 vCPUs (Intel Xeon).", "r²SCAN+rVV10 relaxation (12 atoms, 144 k-points, 2 steps): 4 s on 16 vCPUs (AMD EPYC).", "r²SCAN+rVV10 single point with band energies, 3 runs (12 atoms, 36 k-points): from 14 s (bands at 14 k-points) to 21 s (bands at 33 k-points) on 4 vCPUs (Intel Xeon), summing to 51 s.", "Together these used 6.7 vCPU-minutes."]}}